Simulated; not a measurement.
{"formula": "Mn3Sn5Cl16", "space_group": "P1", "property": "relaxed structure and formation energy", "method": {"name": "r²SCAN+U+rVV10 (U = 1.7 eV on Mn)", "program": "dft", "known_error": "On oxides and halides with a U in our tests, it missed measured formation enthalpies by 0.03 eV per atom and volumes by 2% on average. Its competing phases and elements may have used any of our builds. Put on one zero, their energies agreed within 0.13 meV per atom in nine of ten, but about one magnetic run in fifty ended in another state."}, "notes": ["A learned potential took the relaxation's first steps, and DFT finished it. No distortion of lower symmetry was looked for, except any that an order of spins or orbitals brings, so the crystal may be unstable against one.", "The values with spin–orbit coupling rest on a further run, with no atom moved and the spins started along c. All the others leave it out.", "The hull is built from a list of measured and predicted phases of these elements, in the same method. Most of those were relaxed by a learned potential and then loosely by DFT, which in a few left the potential's cell as it was.", "The energies of the metals with a U, and of O₂, F₂ and Cl₂, each have a shift that is fitted to measured formation enthalpies.", "A label such as Mn1 counts that element's sites, in the structure's order.", "The formation energy is relative to Mn's fitted energy, grey Sn and Cl₂'s fitted energy.", "Its gap is called direct or indirect in the zone of the magnetic cell, which is twice as large as the crystal's primitive cell and folds its bands.", "In our tests on five chlorides and bromides, the gap in r²SCAN with a U was up to 1.5 eV too narrow.", "r²SCAN+U+rVV10 can choose the wrong magnetic order, or give one to a crystal that really has none."], "caution": "Some of these results are doubtful; see the notes after them.", "values": {"formation_energy_eV_per_atom": -1.263, "energy_above_hull_meV_per_atom": 65, "band_gap_eV": 2.96, "gap_is_direct": false, "least_direct_gap_eV": 3.06, "density_g_per_cm3": 3.21, "volume_Å3_per_atom": 28.56, "magnetic_order": "antiferromagnetic", "kind_of_order_is_decided_in_this_method": true, "net_moment_μB_per_formula_unit": 0.0, "formation_energy_with_spin_orbit_eV_per_atom": -1.257, "band_gap_with_spin_orbit_eV": 2.92, "dimensions_of_bonding": 3, "is_polar": true, "nearest_neighbours_Å": {"Mn–Cl": 2.49, "Sn–Cl": 2.58}, "neighbours": {"Mn1, Mn2 and Mn3": "6 Cl at 2.49 to 2.64 Å [MnCl₆ octahedron, angles 82 to 99°]", "Sn1": "6 Cl at 2.60 to 3.15 Å [SnCl₆ octahedron, uneven bonds, angles 76 to 106°]", "Sn2": "6 Cl (4 at 2.61 to 2.88 and 2 at 3.29 to 3.34 Å)", "Sn3": "6 Cl at 2.67 to 3.19 Å and 1 Sn at 3.43 Å", "Sn4": "6 Cl (3 at 2.60 to 2.67 and 3 at 3.12 to 3.15 Å) [1 more Cl at 3.77 Å]", "Sn5": "5 Cl (3 at 2.58 to 2.65 and 2 at 3.04 to 3.08 Å) and 1 Sn at 3.43 Å [1 more Cl at 3.47 Å]", "Cl1, Cl8 and Cl16": "2 Mn at 2.55 to 2.61 Å and 1 Sn at 2.66 to 2.88 Å", "Cl2, Cl3, Cl4, Cl6, Cl7, Cl10, Cl13, Cl14 and Cl15": "1 Mn at 2.52 to 2.64 Å and 2 Sn (1 at 2.60 to 2.70 and 1 at 3.03 to 3.29 Å)", "Cl5": "3 Sn (1 at 2.58, 1 at 2.86 and 1 at 2.99 Å)", "Cl9": "2 Mn at 2.49 and 2.52 Å (93° apart) and 1 Sn at 3.13 Å", "Cl11": "2 Sn at 2.69 and 2.72 Å (109° apart)", "Cl12": "1 Mn at 2.54 Å and 1 Sn at 2.67 Å (Mn–Cl–Sn 100°)"}, "shortest_distances_of_other_pairs_Å": {"Mn–Mn": 3.63, "Mn–Sn": 3.8}, "lowest_mixture_of_other_formulas": [{"formula": "SnCl2", "space_group": "Pnma", "share_of_atoms": 0.625, "formation_energy_eV_per_atom": -1.144, "structure_is_from": "the Materials Project"}, {"formula": "MnCl2", "space_group": "R-3m", "share_of_atoms": 0.375, "formation_energy_eV_per_atom": -1.635, "structure_is_from": "the Materials Project"}], "energy_above_that_mixture_meV_per_atom": 65}, "structure": {"cell": {"a": 7.534, "b": 7.926, "c": 12.847, "alpha": 86.67, "beta": 87.56, "gamma": 63.54}, "sites": [["Mn", "1a", 0, 0, 0], ["Mn", "1a", 0.2138, 0.1121, 0.4724], ["Mn", "1a", 0.6939, 0.114, 0.484], ["Sn", "1a", 0.2005, 0.6758, 0.2445], ["Sn", "1a", 0.4969, 0.9347, 0.7371], ["Sn", "1a", 0.5143, 0.4859, 0.9594], ["Sn", "1a", 0.7356, 0.581, 0.4873], ["Sn", "1a", 0.9572, 0.4967, 0.998], ["Cl", "1a", 0.0199, 0.9756, 0.3745], ["Cl", "1a", 0.0547, 0.4194, 0.3635], ["Cl", "1a", 0.1233, 0.1991, 0.8874], ["Cl", "1a", 0.1559, 0.71, 0.8783], ["Cl", "1a", 0.2838, 0.3652, 0.0998], ["Cl", "1a", 0.3271, 0.8503, 0.0967], ["Cl", "1a", 0.3302, 0.8263, 0.5967], ["Cl", "1a", 0.372, 0.2548, 0.5909], ["Cl", "1a", 0.5315, 0.9764, 0.3703], ["Cl", "1a", 0.5767, 0.4197, 0.3774], ["Cl", "1a", 0.6741, 0.5603, 0.7795], ["Cl", "1a", 0.6759, 0.1288, 0.9026], ["Cl", "1a", 0.8195, 0.8538, 0.6246], ["Cl", "1a", 0.8595, 0.2729, 0.1229], ["Cl", "1a", 0.8747, 0.8265, 0.139], ["Cl", "1a", 0.8935, 0.2442, 0.5874]], "relaxed_in": "r²SCAN+U+rVV10 (U = 1.7 eV on Mn)", "before_relaxation": {"source": "a calculated one from the Alexandria database", "space_group": "Cm", "cell": {"a": 14.251, "b": 7.913, "c": 13.112, "beta": 92.67}, "sites": [["Mn", "2a", 0, 0, 0], ["Mn", "4b", 0.0757, 0.2512, 0.5092], ["Sn", "2a", 0.3158, 0, 0.5054], ["Sn", "2a", 0.5044, 0, 0.2541], ["Sn", "2a", 0.8421, 0, 0.7424], ["Sn", "4b", 0.2465, 0.2459, 0.0064], ["Cl", "2a", 0.0079, 0, 0.6024], ["Cl", "2a", 0.1464, 0, 0.889], ["Cl", "2a", 0.148, 0, 0.4], ["Cl", "2a", 0.3187, 0, 0.1441], ["Cl", "2a", 0.5126, 0, 0.6091], ["Cl", "2a", 0.6488, 0, 0.3997], ["Cl", "2a", 0.6848, 0, 0.8589], ["Cl", "2a", 0.8602, 0, 0.1128], ["Cl", "4b", 0.0803, 0.2346, 0.1022], ["Cl", "4b", 0.2281, 0.239, 0.6142], ["Cl", "4b", 0.4203, 0.2789, 0.8787], ["Cl", "4b", 0.4398, 0.2409, 0.3797]]}}, "notes_on_the_results": {"notes": ["The lowest orders that were compared lie within 1 meV per magnetic atom of each other, so in this method the crystal would order only below about 10 K, if at all, unless other pairs of spins couple more strongly.", "The crystal's relaxation began in space group Cm with 24 atoms in the primitive cell, and didn't keep that symmetry.", "Through its 6 Cl, Mn1 shares edges with 5 Sn, and corners with 2 Sn. Through their 6 Cl, Mn2 and Mn3 each share edges with 2 Mn and 3 Sn, and corners with 2 Sn. Through its 5 to 6 Cl, each Sn shares edges with 1 to 4 Mn and 1 to 2 Sn, and corners with 0 to 4 Mn and 2 to 3 Sn (Sn–Cl–Sn 71 to 148°).", "Another structure of this formula, one from Alexandria in space group Cm, lies 1 meV per atom above the crystal, which counts as a tie, and has nearly the same volume.", "Occupations of the d shells' natural orbitals, out of 1 for each spin, with U = 1.7 eV on Mn: Mn1, majority 1.00 × 3, 0.99 × 2 and minority 0.09 × 2, 0.03, 0.02 × 2; Mn2, majority 1.00 × 4, 0.99 and minority 0.10, 0.09, 0.03, 0.02 × 2; Mn3, majority 1.00 × 3, 0.99 × 2 and minority 0.09 × 2, 0.03 × 2, 0.02."]}, "run_times": {"relaxation_and_ground_state": ["The learned potential PET-OMat, first guess at the structure, which DFT may not use (24 atoms): 11 s on 4 vCPUs (AMD EPYC).", "r²SCAN+U+rVV10 single point, 25 runs (spin-polarised): from 20 s (24 atoms, 18 k-points, light settings) to 5.2 min (48 atoms, 36 k-points) on 16 vCPUs (Intel Xeon), summing to 22 min.", "r²SCAN+U+rVV10 relaxation, 5 runs (spin-polarised): from 58 s (24 atoms, 64 k-points, 2 steps) to 24 min (48 atoms, 36 k-points, 13 steps) on 16 vCPUs (Intel Xeon), summing to 29 min.", "r²SCAN+U+rVV10 single point with band energies, 4 runs (48 atoms, spin-polarised): from 1.7 min (6 k-points, bands at 12 k-points) to 10 min (36 k-points, bands at 79 k-points) on 16 vCPUs (Intel Xeon), summing to 23 min.", "r²SCAN+U+rVV10+SOC single point with band energies (48 atoms, 6 k-points, bands at 12 k-points): 4.9 min on 16 vCPUs (Intel Xeon).", "Together these used 21 vCPU-hours."]}}